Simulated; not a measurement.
{"defect": "a vacancy of O", "passivant": "2 F", "place": "0.5 Å into the amorphous In₃GaZn₂O₈ from interface 2, amorphous In₃GaZn₂O₈ over amorphous HfO₂", "stack": "amorphous HfO₂ on amorphous In₃GaZn₂O₈", "series": ["the passivants of one O vacancy (at O238, a vacancy of O) in a stack of amorphous HfO₂ on amorphous In₃GaZn₂O₈, by the passivant"], "model": "The clean cell has 260 atoms and is 11.0 × 11.0 Å in the plane. It repeats 14 Å of amorphous In₃GaZn₂O₈ and 12 Å of amorphous HfO₂, with no vacuum. The periodic stack has 14 Å of amorphous In₃GaZn₂O₈ and 12 Å of amorphous HfO₂, with two abrupt interfaces and no hydrogen. Both glasses were melted and quenched together, with walls to keep their cations from mixing, on the learned potential NEP89, and then annealed on the learned potential PET-MAD, while a restraint kept the layers from polarising along the normal. This one was chosen from 8 that r²SCAN relaxed, by their energies, gaps, built-in fields and odd coordinations. It was quenched as InGaZnO₄, and In then replaced half of the Ga, evenly in depth and on the sites with more neighbours. r²SCAN aged it by keeping whichever of 812 local disturbances lowered it, and relaxed its atoms and its period at a fixed area. The glass rearranged on that replacement, with atoms moving by up to 2.3 Å, so a site may have other neighbours than in the InGaZnO₄ stack. The disorder of so small a cell leaves a built-in field of about 0.4 V/nm in the amorphous In₃GaZn₂O₈, in r²SCAN. It is one model of many possible local structures.", "method": "Plane-wave PAW DFT in our DFT code, with waves that fade out about a cutoff of 510 eV and end at 561, the one k-point (¼, ¼, ¼) and 0.01 eV of Gaussian smearing. The meta-GGA r²SCAN and the screened hybrid HSE06 each relaxed all the atoms, at a fixed lattice. The learned potential PET-MAD, which knows no charge, relaxed 46 starts of the bare defect and 60 with the passivant, and proposed their forms. Rough neutral single points, and then the relaxed states' orbitals, suggested which charges could be stable with the Fermi level between about -0.2 and 3.9 eV on HSE06's scale below. No charge past ±4 was tried, nor past ±2 in a cell that differs from the clean one only by an O atom or an added H. r²SCAN relaxed the likeliest forms, and any that were built by rule, with the charge +2, +1 or 0 when bare and +2, +1 or 0 with the passivant. In each charge that the bare defect or the passivated one held, it also relaxed any new form among the lowest two that another learned potential found from those forms and 32 or more distortions. For the bare and the passivated defect that search had two rounds, whose starts and forms are counted together, repeats included. The second had more and other distortions, and handed up to twice as many forms to r²SCAN. HSE06 relaxed the lowest of them, and further starts. Each charge's lowest state was then solved again with a free spin and a search for lower electronic states. A charge counts only if it stays at the defect, and its periodic images are removed by this study's own solution of Komsa and Pasquarello's model for layered dielectrics. The single points are only of the charges that HSE06 holds. So small a cell can't show a shallow level. A layer's band edges are calculated apart, in the same functional on a k-mesh, and lined up by the potential at its inner atoms. They are the bulk material's, and lack a thin layer's confinement, though a monolayer's are those of the lone sheet. A crystal's have r²SCAN's shift from spin–orbit coupling, which nothing else has, and a glass's lie in the tails of its bands. No energy has vibrations or temperature.", "known_errors": "Against 10 measured activation energies of H₂'s reaction with dangling bonds and of the H's loss, with zero-point terms, HSE06 was 0.35 eV off on average (16% of their size). That missed our marks, but beat predicting no change between like cases. The others' mean misses were: HISS 0.36 eV (17%), r²SCAN 0.39 eV (18%). At the Si and Ge of a channel, its barriers counted from H₂ in the gas were on average 0.33 eV too low (21%), and its energies to free an H atom 0.48 eV too high (18%). Some of the measured barriers count from H₂ dissolved in the oxide, which could move that first error by 0.1 eV (6%) either way. Those are all in Si, SiGe, SiC or SiO₂, and no other material's, passivant's or step's energy was checked. r²SCAN's anharmonic X–H stretches were on average 2.6% from 12 measured ones, some of them on free surfaces. That failed our check, as it did no better between like cases than predicting no change. Against 10 measured levels of dangling bonds at Si and SiC under SiO₂, HSE06 was 0.58 eV off on average (28% of the gap). That failed our check, as it did no better between like cases than predicting no change. On Si its +1/0 levels were on average 0.31 eV too low (28%), and its 0/−1 levels 0.13 eV too high (12%). On SiC those of a C adatom over a second-layer C, which may not be the measured centre, were 2.01 eV too high (62%). Against 46 measured levels of main-group defects in bulk crystals, placed in the middle of such stacks' channels, HSE06 gave a value for 43, and was 0.13 eV off on average (7% of the gap). That missed our marks, but beat predicting no change between like cases. Against 24 measured levels of transition metals placed likewise, HSE06 was 0.18 eV off on average (13% of the gap). That passed our check. Against 9 measured levels in insulators, which are less surely assigned, HSE06 gave a value for 7, and was 0.54 eV off on average (8% of the insulator's calculated gap), mostly too low. That missed our marks, but beat predicting no change between like cases. Against 36 measured valence offsets at insulators, HSE06 was 0.73 eV off on average (36% of their size), mostly too low. That missed our marks, but beat predicting no change between like cases. HSE06's isotropic hyperfine couplings were a median of 22% from 9 measured ones. That missed our marks, but beat predicting no change between like cases. A 4×4 k-mesh moved r²SCAN's formation energies of seven defects by up to 0.03 eV (about 1%) in a stack on Si that is 12 Å wide, and a Si vacancy's by 0.18 eV (about 5%) in one of 11 Å. The search for forms had one round unless the method says two, and it can miss a lower one, above all in a glass. After one round, a harder search put some charge over 0.1 eV lower in r²SCAN in 18 of 70 random defects, by 0.55 eV on average (19% of those formation energies) and up to 1.3. After two, a third round did so in 8 of 50 others, by 0.47 eV on average (23% of those formation energies) and up to 1.0. A state with fewer than two unpaired electrons had our DFT code's light search for lower electronic states, and its standard one lowered none of 180 such states. In 139 defects, VASP's r²SCAN levels on the same structures differed by 0.02 eV on average (0.8% of the first layer's HSE06 gap). In 73 cases drawn at random, a wider search from another seed found a passivated form over 0.1 eV lower in r²SCAN for 21, by up to 3.44 eV (74% of its binding energy). In 69 cases, VASP's r²SCAN binding energy on the same structures differed by 0.03 eV on average (0.5%).", "notes": ["The lone interstitial: In HSE06's charge −1 it brings the new bonds In5–O260, In6–F261, In25–F261, In27–O240, In36–O222, Zn49–O99 and Hf144–O195. Charge +1 is lower in part of the gap, with holes in a new bond between two of the stack's anions beside the F. At the valence edge only the ion is used, since such a glass can trap holes in that way by itself.", "Where a charge has rebonded, that goes into its binding and reaction energies too.", "Bare: In HSE06's charge +2 every held start rebonded, so that the defect left the site at which it was made, or spread into the glass. A level to a charge that stayed includes that rearrangement, which needn't be undone when the carrier returns.", "Bare: No vacancy was annealed. An ionic glass can close up around an ionised one, so charge +2 may reach lower forms, which would raise its levels. In two bulk cells of amorphous IGZO, anneals gained 0.5 to 0.9 eV, though much of that may have been the glass's own ageing.", "Bare: A level within about 1 eV of an edge of amorphous In₃GaZn₂O₈ may be that of a carrier which the glass traps by itself, beside the defect.", "Bare: At a level outside the gap of amorphous In₃GaZn₂O₈, one of the two charges would in time give its carrier to those bands. It stays at the defect here, since this thin cell's gap is wider or its own atoms hold it.", "With the passivant: Other charges were tried only in r²SCAN, which gave none that HSE06 took up. This cell can't show a shallow level."], "conventions": "Edges, levels and orbitals count from each functional's own valence edge of amorphous In₃GaZn₂O₈, where that layer comes nearest to the bare defect, though a lone interstitial inside that layer counts from the edge at its own place. A built-in field makes that edge vary with depth, which moves any energy that changes the charge. A binding energy is what it takes to remove the passivant, and a reaction energy is negative where passivation gives energy off. An energy at an edge or at mid-gap has the Fermi level there in amorphous In₃GaZn₂O₈, and each defect in its lowest held charge. Atoms keep their numbers in the clean stack, added ones follow those, and z runs across the layers. Each near atom is at its periodic image nearest the defect, so a bond may cross the cell's edge. An IAO charge is an atom's charge in our DFT code's intrinsic atomic orbitals.", "band_edges_eV": {"HSE06": {"amorphous In₃GaZn₂O₈": {"valence": 0.0, "conduction": 2.26}, "amorphous HfO₂": {"valence": 0.02, "conduction": 5.57}}, "HISS": {"amorphous In₃GaZn₂O₈": {"valence": 0.0, "conduction": 3.19}, "amorphous HfO₂": {"valence": 0.02, "conduction": 6.37}}, "TASK": {"amorphous In₃GaZn₂O₈": {"valence": 0.0, "conduction": 2.07}, "amorphous HfO₂": {"valence": -0.17, "conduction": 5.15}}, "r²SCAN": {"amorphous In₃GaZn₂O₈": {"valence": 0.0, "conduction": 1.18}, "amorphous HfO₂": {"valence": -0.09, "conduction": 4.36}}}, "binding_energy_eV": {"against 2 free F atoms": {"with both in charge 0": {"HSE06": 9.97, "HISS": 10.55, "r²SCAN": 10.64}, "at the valence edge": {"HSE06": 3.79, "HISS": 3.12, "r²SCAN": 6.1}, "at mid-gap": {"HSE06": 6.05, "HISS": 6.31, "r²SCAN": 7.28}, "at the conduction edge": {"HSE06": 8.31, "HISS": 9.49, "r²SCAN": 8.47}}, "against 2 separate atoms of interstitial F, as found at one place 5.4 Å into the amorphous In₃GaZn₂O₈": {"at the valence edge, with that as the fluoride ion": {"HSE06": 2.74, "r²SCAN": 2.46}, "at mid-gap, with that as the fluoride ion": {"HSE06": 2.74, "r²SCAN": 2.46}, "at the conduction edge, with that as the fluoride ion": {"HSE06": 2.74, "r²SCAN": 2.46}, "at mid-gap, with that in its lowest charge, which in HSE06 is +1": {"HSE06": 1.69, "r²SCAN": 2.46}}}, "reaction_energy_at_mid-gap_eV": {"exchanging atoms with F₂ molecules": {"HSE06": -4.5, "HISS": -5.01, "r²SCAN": -5.57}, "from 2 HF, giving off H₂": {"HSE06": 1.31, "HISS": 1.07, "r²SCAN": 0.06}}, "effect on the gap of amorphous In₃GaZn₂O₈": {"bare, it has the charge +2 across the gap, as a fixed charge or an ionised donor; with the passivant, it is neutral across the gap": ["HSE06", "HISS", "r²SCAN"]}, "lowest_held_charges_as_the_Fermi_level_rises_through_that_gap": {"bare": {"HSE06": ["+2"], "HISS": ["+2"], "TASK": ["+2"], "r²SCAN": ["+2"]}, "passivated": {"HSE06": ["0"], "HISS": ["0"], "r²SCAN": ["0"]}}, "charge_transition_levels_eV": {"bare": {"+2/+1, which are never the lowest together in HSE06": {"HSE06": 3.85, "HISS": 4.46, "TASK": 3.49}, "+2/0": {"HSE06": 3.09, "HISS": 3.71, "TASK": 2.5, "r²SCAN": 2.27}, "+1/0, which are never the lowest together in HSE06": {"HSE06": 2.34, "HISS": 2.97, "TASK": 1.5}}, "passivated": "No deep level was found."}, "agreement_of_the_functionals": {"spread_of_the_binding_energy_at_mid-gap": "1.23 eV, or 20% of HSE06's binding energy", "all_give_the_reaction_with_the_elements_one_sign": true, "all_give_one_effect_on_the_gap": true}, "bare_at_mid-gap_in_HSE06": [{"charge": "+2", "net_spin_moment_mu_B": 0, "atoms": [{"atom": "Zn46", "bonds_angstrom": {"O99": 1.907, "O230": 1.957, "O81": 1.976, "O96": 2.046}, "bond_angles_degrees": [89.0, 106.9, 109.3, 110.3, 112.4, 126.0], "iao_charge": 1.47, "iao_charge_in_the_clean_stack": 1.48}, {"atom": "In35", "bonds_angstrom": {"O230": 2.108, "O234": 2.134, "O134": 2.148, "O103": 2.171, "O62": 2.175, "O186": 2.409}, "iao_charge": 1.11, "iao_charge_in_the_clean_stack": 1.12}, {"atom": "Hf149", "bonds_angstrom": {"O244": 2.023, "O256": 2.036, "O108": 2.078, "O183": 2.097, "O207": 2.126, "O230": 2.168}, "iao_charge": 1.52, "iao_charge_in_the_clean_stack": 1.52}, {"atom": "Hf155", "bonds_angstrom": {"O189": 2.012, "O186": 2.039, "O256": 2.041, "O192": 2.1, "O125": 2.223, "O106": 2.29}, "iao_charge": 1.53, "iao_charge_in_the_clean_stack": 1.55}, {"atom": "In32", "bonds_angstrom": {"O70": 2.101, "O231": 2.125, "O75": 2.15, "O93": 2.187, "O233": 2.266, "O192": 2.3}, "iao_charge": 1.17, "iao_charge_in_the_clean_stack": 1.17}, {"atom": "O230", "bonds_angstrom": {"Zn46": 1.957, "In35": 2.108, "Hf149": 2.168}, "bond_angles_degrees": [101.2, 122.9, 124.5], "iao_charge": -1.03, "iao_charge_in_the_clean_stack": -0.99}, {"atom": "Zn50", "bonds_angstrom": {"O103": 1.996, "O96": 2.002, "O70": 2.019, "O125": 2.095}, "bond_angles_degrees": [81.9, 89.4, 106.6, 112.7, 119.4, 149.9], "iao_charge": 1.49, "iao_charge_in_the_clean_stack": 1.51}, {"atom": "Hf159", "bonds_angstrom": {"O131": 2.03, "O198": 2.095, "O64": 2.1, "O129": 2.126, "O140": 2.147, "O217": 2.283}, "iao_charge": 1.57, "iao_charge_in_the_clean_stack": 1.59}], "distances_across_the_defect_angstrom": {"Zn46–Hf149": 3.19, "Hf149–Hf155": 3.51, "Zn46–In35": 3.6, "In35–Hf155": 3.74, "In35–Hf149": 3.76, "Zn46–Hf155": 4.35}, "new_bonds_angstrom": {"In35–O230": 2.11, "Zn46–O230": 1.96, "Zn50–O125": 2.1, "O92–Hf180": 2.35, "Hf142–O199": 2.27, "Hf149–O230": 2.17}, "broken_bonds_angstrom": {"In32–O230": 5.27, "Zn50–O230": 2.61, "Hf155–O230": 2.95, "Hf159–O199": 3.76}, "largest_move_of_a_host_atom_angstrom": {"within 5 Å": 3.0, "beyond": 1.25}, "included_correction_for_periodic_images_eV": 0.17}], "passivated_in_HSE06": [{"charge": "0", "net_spin_moment_mu_B": 0, "atoms": [{"atom": "F261", "bonds_angstrom": {"Hf149": 2.112, "In35": 2.333}, "bond_angles_degrees": [133.7], "iao_charge": -0.56}, {"atom": "F262", "bonds_angstrom": {"Hf150": 2.074, "In27": 2.102}, "bond_angles_degrees": [142.9], "iao_charge": -0.5}, {"atom": "Zn46", "bonds_angstrom": {"O99": 2.004, "O125": 2.009, "O96": 2.035}, "bond_angles_degrees": [93.6, 104.1, 114.2], "iao_charge": 1.5, "iao_charge_in_the_clean_stack": 1.48}, {"atom": "In35", "bonds_angstrom": {"O230": 2.108, "O234": 2.113, "O134": 2.125, "O103": 2.205, "O62": 2.238, "F261": 2.333}, "iao_charge": 1.15, "iao_charge_in_the_clean_stack": 1.12}, {"atom": "Hf149", "bonds_angstrom": {"O244": 2.011, "O108": 2.039, "O183": 2.042, "O207": 2.084, "F261": 2.112, "O256": 2.13}, "iao_charge": 1.56, "iao_charge_in_the_clean_stack": 1.52}, {"atom": "Hf155", "bonds_angstrom": {"O186": 2.063, "O192": 2.089, "O230": 2.09, "O189": 2.126, "O256": 2.131, "O106": 2.346, "O125": 2.519}, "iao_charge": 1.56, "iao_charge_in_the_clean_stack": 1.55}, {"atom": "In5", "bonds_angstrom": {"O250": 2.014, "O105": 2.052, "O249": 2.064, "O191": 2.365, "O260": 2.443}, "iao_charge": 1.2, "iao_charge_in_the_clean_stack": 1.2}, {"atom": "O195", "bonds_angstrom": {"In2": 2.125, "In15": 2.147, "Hf143": 2.182, "Hf144": 2.539}, "bond_angles_degrees": [83.3, 90.9, 94.3, 103.9, 115.8, 140.2], "iao_charge": -0.84, "iao_charge_in_the_clean_stack": -0.85}], "distances_across_the_defect_angstrom": {"Zn46–Hf155": 3.23, "Zn46–Hf149": 3.39, "Zn46–In35": 3.52, "Hf149–Hf155": 3.75, "In35–Hf155": 3.77, "In35–Hf149": 4.09}, "new_bonds_angstrom": {"In5–O260": 2.44, "In24–O231": 2.29, "In27–O240": 2.25, "In27–F262": 2.1, "In35–O230": 2.11, "In35–F261": 2.33, "In36–O222": 2.38, "Zn46–O125": 2.01, "Zn49–O99": 2.09, "Zn50–O124": 2.29, "Hf144–O195": 2.54, "Hf149–F261": 2.11, "Hf150–F262": 2.07, "Hf151–O207": 2.25}, "broken_bonds_angstrom": {"In5–O195": 3.25, "In27–O207": 4.01, "In32–O230": 3.48, "Zn46–O81": 3.43, "Hf152–O231": 3.15}, "largest_move_of_a_host_atom_angstrom": {"within 5 Å": 1.43, "beyond": 0.8}, "included_correction_for_periodic_images_eV": 0.0, "near_atoms_angstrom": {"F261": [0.42, -0.4, 0.04], "F262": [-1.68, 0.95, -0.11], "Hf149": [0.1, -0.5, -2.05], "Zn46": [2.25, 0.94, 0.14], "O207": [-1.89, -1.02, -1.74], "In35": [1.0, -1.97, 1.66], "In27": [-1.98, 0.59, 1.94], "O81": [-0.32, 1.76, 2.26], "O256": [2.21, -0.25, -1.88], "O234": [-0.65, -1.07, 2.64], "O108": [-0.63, 1.32, -2.59], "O99": [1.46, 2.69, -0.44], "O230": [2.78, -1.28, 0.77], "O62": [-0.23, -3.2, 0.25], "O244": [0.34, -2.46, -2.43], "O75": [-2.94, -1.27, 1.45], "Hf150": [-2.68, 1.44, -1.86], "O96": [2.5, 1.55, 2.06], "O74": [-1.75, 3.28, -1.05], "O103": [1.93, -0.93, 3.37], "Hf155": [3.53, -1.74, -1.13], "O183": [0.37, -0.54, -4.07], "Zn50": [3.46, -0.29, 2.31], "O61": [-4.09, 0.11, -0.94], "O125": [4.13, 0.63, -0.52], "O186": [2.49, -3.43, -0.55], "O181": [-3.34, 2.23, 1.57], "Ga7": [-3.01, 3.59, 0.28], "O134": [1.52, -3.9, 2.38], "O189": [3.45, -2.89, -2.92], "O106": [4.83, -0.71, -2.78], "O192": [5.44, -2.45, -0.68], "O260": [-0.85, -3.5, 8.05], "O105": [1.53, -5.2, 9.32], "In5": [-0.01, -4.21, 10.23], "O249": [-1.12, 5.1, 9.79], "O250": [-0.33, -2.42, 11.1], "In2": [-1.76, 4.28, 11.65], "Hf143": [-0.69, -4.58, -11.76], "O191": [1.45, -4.76, 12.01], "In15": [-2.48, -3.24, 12.35], "O195": [-1.54, -5.07, 12.97], "Hf144": [-3.73, 5.08, -12.75]}}], "higher_forms_with_the_passivant": {"charge 0": {"HSE06": [{"eV_higher": 0.08, "net_spin_moment_mu_B": 0, "new_bonds_angstrom": {"In24–O231": 2.28, "In27–O240": 2.2, "In27–F262": 2.12, "In35–O230": 2.12, "In35–F261": 2.32, "In36–O222": 2.38, "Zn46–F261": 2.08, "Zn50–O125": 2.18, "Hf149–F261": 2.21, "Hf150–F262": 2.13, "Hf151–O207": 2.32}, "broken_bonds_angstrom": {"In27–O207": 3.98, "In32–O230": 3.15, "Hf152–O231": 3.13}}], "r²SCAN": [{"eV_higher": 0.12, "net_spin_moment_mu_B": 0, "new_bonds_angstrom": {"In24–O231": 2.31, "In27–O240": 2.21, "In27–F262": 2.12, "In35–O230": 2.14, "In35–F261": 2.3, "Zn46–F261": 2.09, "Zn50–O125": 2.18, "Hf149–F261": 2.21, "Hf150–F262": 2.13, "Hf151–O207": 2.33}, "broken_bonds_angstrom": {"In27–O207": 3.97, "In32–O230": 3.11, "Hf152–O231": 3.11}}, {"eV_higher": 0.4, "net_spin_moment_mu_B": 0, "new_bonds_angstrom": {"In35–O230": 2.15, "In35–F261": 2.25, "Zn46–F261": 2.03, "Zn50–O125": 2.09, "O99–Hf162": 2.69, "Hf141–O186": 2.66, "Hf142–F262": 2.09, "Hf149–F261": 2.29, "Hf151–O189": 2.79, "Hf152–O189": 2.24, "Hf155–F262": 2.47, "Hf175–F262": 2.66}, "broken_bonds_angstrom": {"In32–O230": 3.11}}, {"eV_higher": 0.73, "net_spin_moment_mu_B": 0, "new_bonds_angstrom": {"In35–F261": 2.15, "Zn46–F261": 2.07, "Hf149–F261": 2.51, "Hf149–F262": 2.37, "Hf150–F262": 2.47, "Hf151–F262": 2.18}}, {"eV_higher": 0.97, "net_spin_moment_mu_B": 0, "new_bonds_angstrom": {"In5–O260": 2.38, "In35–O230": 2.19, "In35–F262": 2.31, "In40–F262": 2.29, "Zn46–F261": 2.05, "Hf144–O195": 2.52, "Hf149–F261": 2.24}, "broken_bonds_angstrom": {"In5–O195": 3.31, "In32–O230": 2.97}}]}}, "charges_tried_and_not_held_with_the_passivant": {"r²SCAN": {"+2": "a hole lay in the stack's own filled states, wholly or in part", "+1": "the charge or a change of bonds went elsewhere in the stack"}}, "run_times": ["r²SCAN relaxation in our DFT code, 55 runs (259 to 261 atoms): 135 to 5,184 s each on 16 vCPUs (AMD EPYC, AMD EPYC 9755, Intel Xeon).", "search of the defect's forms with the learned potential PET-MAD, 6 runs (259 to 261 atoms): 231 to 1,194 s each on 16 vCPUs (AMD EPYC, Intel Xeon).", "r²SCAN single point with a search for lower states in our DFT code, 9 runs (259 to 261 atoms): 171 to 614 s each on 32 vCPUs (AMD EPYC, Intel Xeon).", "r²SCAN rough single points on the proposed forms in our DFT code, 13 runs (259 to 261 atoms): 56 to 348 s each on 16 vCPUs (AMD EPYC, Intel Xeon).", "relaxations with a learned potential, and not DFT, 12 runs (259 to 261 atoms): 7 to 22 s each on one shared H100.", "HSE06 relaxation in our DFT code, 7 runs (259 to 261 atoms): 22 to 48 s each on one H200.", "HSE06 single point with a search for lower states in our DFT code (260 atoms): 1,199 s on 32 vCPUs (AMD EPYC).", "HSE06 single point with a search for lower states in our DFT code, 4 runs (259 to 261 atoms): 60 to 64 s each on one H200.", "HISS single point with a search for lower states in our DFT code, 3 runs (259 atoms): 87 to 96 s each on one H200.", "HISS single point with a search for lower states in our DFT code (260 atoms): 1,479 s on 32 vCPUs (AMD EPYC).", "TASK single point with a search for lower states in our DFT code, 4 runs (259 to 260 atoms): 177 to 400 s each on 32 vCPUs (AMD EPYC, Intel Xeon).", "HSE06 relaxation in our DFT code, 3 runs (261 atoms): 315 to 1,010 s each on 32 vCPUs (AMD EPYC, Intel Xeon).", "HSE06 single point with a search for lower states in our DFT code, 3 runs (261 atoms): 63 to 66 s each on one H100.", "HISS single point with a search for lower states in our DFT code (261 atoms): 113 s on one H100.", "r²SCAN relaxation in our DFT code (260 atoms): 15 s on one H100.", "HSE06 relaxation in our DFT code, 2 runs (261 atoms): 48 to 52 s each on one H100."]}